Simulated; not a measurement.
{"formula": "La3Ir2Zn", "space_group": "Pnma", "property": "Mössbauer parameters", "of": {"nucleus": "193Ir"}, "method": {"name": "r²SCAN", "program": "dft", "known_error": "These runs use's own PAW data, which differ from the ground state's."}, "notes": ["Spin–orbit coupling is left out, which can move the gradients at and beside Ir. In our tests it moved some heavy elements' by next to nothing, and Bi's in Bi₂Se₃ by over half.", "Where the asymmetry is near 1, the signs and Vzz's axis say little."], "structure": {"cell": {"a": 12.323, "b": 4.122, "c": 12.014}, "sites": [["La", "4c", 0.0654, 0.25, 0.1265], ["La", "4c", 0.1923, 0.25, 0.8284], ["La", "4c", 0.3798, 0.25, 0.0775], ["Ir", "4c", 0.3198, 0.25, 0.488], ["Ir", "4c", 0.481, 0.25, 0.8177], ["Zn", "4c", 0.1295, 0.25, 0.3799]], "relaxed_in": "r²SCAN", "starting_structure": "a calculated one from the Alexandria database"}, "values": {"sites": {"Ir1": {"isomer_shift_mm_per_s": 2.56, "quadrupole_splitting_mm_per_s": -4.88, "Vzz_1e21_V_per_m2": -30.9, "asymmetry": 0.4, "Vzz_axis": "at 39° to its shortest bond (to Zn)"}, "Ir2": {"isomer_shift_mm_per_s": 2.08, "quadrupole_splitting_mm_per_s": 3.97, "Vzz_1e21_V_per_m2": 22.4, "asymmetry": 0.98}}, "mean_isomer_shift_mm_per_s": 2.32}, "ground_state": {"method": "r²SCAN", "program": "dft", "energy_above_hull_meV_per_atom": 24, "magnetic_order": "none"}, "notes_on_the_results": {"notes": ["The parameters are for atoms at rest. Velocities are for the γ ray of 73 keV. The splitting has the sign of eQVzz, for the ground level's tabulated quadrupole moment Q of +751 mb (Stone, IAEA, INDC(NDS)-0833, 2021). A site's number counts its element's sites in the structure's order.", "At Ir2 the asymmetry is so near 1 that the quadrupole splitting and Vzz have no sign.", "By Löwdin's projections in the DFT code, Ir1's d orbitals hold 8.17 electrons, and dxy + dx²−y² − (dxz + dyz)/2 − dz² is −0.01, with z along the axis of Vzz; Ir2's d orbitals hold 8.24 electrons, and dxy + dx²−y² − (dxz + dyz)/2 − dz² is +0.01, with z along the axis of Vzz. These counts move charge from anions to cations, so they compare only between sites with like neighbours, and to about 0.03 electron. A positive imbalance makes Vzz more positive, but uneven p orbitals, which aren't counted, often outweigh it.", "The isomer shift is against Ir metal, from the density at the nucleus by a straight line that is fitted to the measured shifts of 7 sites. So few sites make the known error itself unsure, and five of them are complex ions, which we calculated in salts of our own choice."]}, "run_times": {"this_property": ["r²SCAN single point with electric field gradients (24 atoms, 320 k-points): 54 s on 16 vCPUs (Intel Xeon).", "r²SCAN single point with electric field gradients on a coarser k-mesh as a check (24 atoms, 144 k-points): 2.5 min on 4 vCPUs (Intel Xeon).", "r²SCAN single point (24 atoms, 144 k-points): 68 s on 16 vCPUs (Intel Xeon).", "Together these used 43 vCPU-minutes."]}}